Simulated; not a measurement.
{"material": "amorphous Hf₇₁Y₁₉Si₁₀ oxide", "family": "amorphous high-κ oxides", "design": {"base": "Hf", "second": "Y", "second_percent": 19, "third": "Si", "third_percent": 10, "fourth": null, "fourth_percent": 0, "nitrogen": 0}, "nominal_atomic_percent": {"Hf": 24.44, "O": 65.58, "Si": 3.44, "Y": 6.54}, "method": "One cell of this glass, which learned potentials quenched from the melt and DFT then relaxed. One cell's values scatter about the glass's. Springs kept the hot anions from pairing. So fast a quench leaves more disorder than a real glass has, and the composition may really crystallise or unmix. VASP then calculated the cells in r²SCAN+rVV10 at one k-point, without spin. A cell counts as relaxed if no force is over 0.15 eV/Å. A learned potential proposes how the ions follow a strain or a field, and directions in which it slides are pinned. That can leave one cell's modulus a fifth too high. The moduli are Voigt's averages, an upper bound. Neighbours are counted within 1.32 times the cation's usual distance to its three nearest anions, and their means are over the cations. The mean bond length averages each kind of bond's median. The formation energy is from the elements' crystals and molecules, whose runs had their own cutoff and k-meshes, with no correction. The electrons' responses are plain r²SCAN's. The spectrum is of independent electrons on a finer mesh, with the empty bands raised by HSE06's shift. Tauc's line is fitted where α is 30,000 to 200,000 per cm, and no gap is given where it ends well below the cells' lowest transitions. The index is at 633 nm, from ε∞ in a finite field, with that spectrum's dispersion.", "check_against_measurements": {"summary": "Against measurements on dense films and bulk glasses of oxides and oxynitrides, this method's mean error, and its root-mean-square error in a change, were: density 1% low and 5% (45 cases); Young's modulus 18% low and 21% (29 cases); index 1% high and 3% (34 cases); dielectric constant κ 3% low and 37% (76 cases); Tauc gap 13% low and 23% (31 cases, and 1 with no value). Over amorphous materials of all sorts, they were 1% high and 2% for 50 bond lengths, and 1% high and 13% for 53 coordination numbers. No formation energy or thermal conductivity was compared.", "properties": {"density": {"bar": "met", "least_change_taken_as_resolved": "12%"}, "Young's modulus": {"bar": "missed, with an error in a change of 21% (23% among films), against a bar of 11% and 64% for predicting no change", "least_change_taken_as_resolved": "26%"}, "refractive index": {"bar": "missed, with an error in a change of 4.1% among films, against a bar of 3.5% and 19% for predicting no change", "least_change_taken_as_resolved": "7%"}, "dielectric constant κ": {"bar": "missed, with an error in a change of 37% (45% among films), against a bar of 15% and 90% for predicting no change", "least_change_taken_as_resolved": "57%"}, "Tauc gap": {"bar": "missed, with an error in a change of 23%, against a bar of 9% and 39% for predicting no change", "least_change_taken_as_resolved": "26%"}, "mean bond length": {"bar": "missed, with an error in a change of 2.7% among films, against a bar of 2% and 22% for predicting no change", "least_change_taken_as_resolved": "4%"}, "mean coordination number": {"bar": "missed, with an error in a change of 13% (15% among films), against a bar of 10% and 69% for predicting no change", "least_change_taken_as_resolved": "17%"}}}, "atoms_in_the_cell": {"Hf": 25, "O": 65, "Si": 3, "Y": 6}, "density_g_per_cm3": 7.974, "youngs_modulus_gpa": 130.597, "mean_coordination": 6.088, "mean_bond_length_angstrom": 2.112, "formation_energy_ev_per_atom": -3.687, "bulk_modulus_gpa": 126.446, "shear_modulus_gpa": 49.176, "failures": [], "structure_from_the_learned_potential": {"cubic_cell_side_angstrom": 10.862, "positions_angstrom": {"Hf": [[5.524, 10.206, 1.099], [4.699, 5.047, 10.697], [9.383, 6.253, 10.817], [0.338, 7.38, 5.723], [10.497, 3.526, 5.728], [4.139, 7.929, 6.754], [3.138, 5.765, 4.604], [8.389, 3.033, 0.778], [2.424, 2.84, 7.391], [0.572, 2.089, 2.612], [8.374, 6.117, 5.43], [5.568, 5.025, 7.365], [7.816, 9.491, 6.183], [2.516, 1.477, 10.621], [7.676, 2.259, 6.32], [9.751, 8.622, 8.363], [8.392, 0.509, 3.308], [10.65, 0.198, 5.704], [0.041, 6.922, 2.536], [5.435, 2.173, 9.696], [6.695, 6.335, 1.935], [10.419, 3.341, 9.082], [0.008, 9.762, 0.874], [6.49, 3.857, 3.948], [5.268, 8.949, 3.845]], "O": [[1.256, 0.562, 1.104], [4.708, 5.649, 1.733], [10.107, 9.89, 9.889], [7.631, 9.362, 8.177], [8.602, 6.879, 1.633], [6.235, 8.412, 5.58], [0.597, 5.053, 10.133], [5.114, 6.9, 8.182], [6.55, 10.42, 2.923], [3.935, 9.833, 2.469], [8.641, 7.32, 9.364], [1.392, 3.179, 0.991], [1.384, 2.289, 9.172], [9.224, 2.922, 7.505], [9.304, 1.685, 5.159], [10.38, 5.04, 1.56], [7.047, 2.031, 3.826], [10.254, 5.524, 5.947], [9.006, 10.042, 4.665], [0.344, 7.41, 7.849], [2.417, 6.852, 6.267], [8.924, 4.369, 10.183], [8.341, 4.039, 5.114], [1.239, 8.684, 2.319], [4.342, 8.832, 10.639], [2.438, 10.464, 9.729], [0.228, 3.514, 3.86], [5.868, 4.079, 9.205], [9.624, 1.929, 10.262], [3.976, 9.691, 5.37], [4.495, 0.775, 0.155], [10.796, 7.641, 0.471], [4.717, 9.651, 8.185], [1.302, 6.507, 4.1], [2.323, 3.93, 5.316], [6.033, 3.422, 6.094], [4.366, 3.848, 3.914], [6.868, 0.398, 5.889], [0.321, 0.423, 3.694], [3.489, 4.479, 7.875], [0.935, 9.354, 5.49], [6.954, 9.84, 10.691], [9.144, 7.921, 6.428], [7.126, 4.182, 1.954], [3.852, 7.46, 3.714], [3.865, 1.669, 8.449], [7.021, 1.787, 0.116], [1.841, 5.836, 1.688], [9.38, 2.049, 2.195], [2.81, 8.201, 8.39], [9.595, 10.501, 7.31], [7.34, 5.812, 7.051], [3.617, 1.881, 5.792], [6.498, 6.203, 10.761], [4.701, 6.076, 5.813], [2.569, 1.833, 3.403], [0.859, 1.797, 6.326], [6.704, 1.5, 8.189], [3.255, 6.255, 10.337], [3.898, 3.192, 10.748], [9.285, 10.272, 1.796], [5.778, 8.139, 1.977], [9.748, 7.254, 4.098], [6.907, 5.949, 3.953], [0.779, 4.138, 7.55]], "Si": [[3.503, 9.355, 9.3], [3.232, 2.801, 4.506], [0.99, 4.743, 0.861]], "Y": [[2.207, 10.157, 3.751], [3.371, 7.505, 1.465], [6.475, 8.029, 9.486], [4.907, 0.496, 6.821], [8.261, 0.336, 9.532], [1.984, 6.055, 8.522]]}}, "structure_relaxed_by_dft": {"cubic_cell_side_angstrom": 10.842, "positions_angstrom": {"Hf": [[5.523, 10.197, 1.096], [4.68, 5.051, 10.677], [9.36, 6.242, 10.786], [0.347, 7.364, 5.718], [10.49, 3.518, 5.708], [4.138, 7.907, 6.725], [3.133, 5.752, 4.575], [8.376, 3.035, 0.779], [2.413, 2.828, 7.386], [0.568, 2.078, 2.592], [8.371, 6.1, 5.415], [5.56, 5.01, 7.352], [7.796, 9.466, 6.173], [2.52, 1.484, 10.6], [7.667, 2.251, 6.304], [9.736, 8.605, 8.343], [8.396, 0.508, 3.308], [10.631, 0.19, 5.695], [0.026, 6.902, 2.529], [5.431, 2.166, 9.68], [6.684, 6.33, 1.929], [10.399, 3.343, 9.064], [0.026, 9.742, 0.859], [6.477, 3.854, 3.942], [5.266, 8.958, 3.836]], "O": [[1.266, 0.555, 1.111], [4.694, 5.646, 1.737], [10.094, 9.877, 9.865], [7.62, 9.35, 8.16], [8.602, 6.849, 1.644], [6.201, 8.388, 5.589], [0.584, 5.053, 10.114], [5.088, 6.868, 8.175], [6.552, 10.401, 2.924], [3.936, 9.835, 2.468], [8.616, 7.328, 9.356], [1.387, 3.164, 0.973], [1.379, 2.289, 9.153], [9.218, 2.894, 7.486], [9.288, 1.676, 5.141], [10.35, 5.011, 1.552], [7.039, 2.028, 3.813], [10.248, 5.507, 5.93], [8.997, 10.016, 4.664], [0.341, 7.377, 7.841], [2.41, 6.828, 6.246], [8.896, 4.36, 10.149], [8.322, 4.025, 5.102], [1.243, 8.664, 2.307], [4.334, 8.823, 10.626], [2.422, 10.444, 9.717], [0.224, 3.51, 3.834], [5.856, 4.072, 9.196], [9.621, 1.933, 10.264], [3.965, 9.682, 5.366], [4.485, 0.777, 0.15], [10.782, 7.624, 0.46], [4.726, 9.629, 8.178], [1.293, 6.498, 4.086], [2.292, 3.928, 5.312], [6.017, 3.411, 6.082], [4.344, 3.844, 3.911], [6.858, 0.391, 5.868], [0.306, 0.42, 3.685], [3.491, 4.46, 7.869], [0.936, 9.336, 5.485], [6.949, 9.826, 10.666], [9.133, 7.898, 6.414], [7.103, 4.183, 1.939], [3.85, 7.46, 3.719], [3.851, 1.654, 8.448], [7.007, 1.777, 0.13], [1.834, 5.818, 1.699], [9.358, 2.05, 2.198], [2.804, 8.192, 8.359], [9.568, 10.473, 7.295], [7.335, 5.799, 7.043], [3.602, 1.882, 5.788], [6.487, 6.198, 10.743], [4.687, 6.046, 5.8], [2.552, 1.828, 3.395], [0.864, 1.787, 6.312], [6.696, 1.5, 8.169], [3.229, 6.264, 10.332], [3.892, 3.191, 10.731], [9.282, 10.253, 1.785], [5.767, 8.137, 1.976], [9.717, 7.238, 4.098], [6.899, 5.942, 3.944], [0.777, 4.133, 7.538]], "Si": [[3.495, 9.339, 9.28], [3.208, 2.799, 4.502], [0.987, 4.732, 0.857]], "Y": [[2.204, 10.141, 3.742], [3.352, 7.509, 1.471], [6.455, 8.022, 9.458], [4.898, 0.497, 6.81], [8.262, 0.338, 9.513], [1.99, 6.046, 8.499]]}}, "run_times": ["melt and quench on the learned potential PET-MAD-S 1.6 (with VASP's single points, to correct its pressure), 6 runs (96 to 102 atoms): 4,410 to 7,072 s each on 4 vCPUs (AMD EPYC).", "r²SCAN+rVV10 relaxation in VASP, 6 runs (96 to 102 atoms): 265 to 920 s each on 16 vCPUs (AMD EPYC, Intel Xeon).", "r²SCAN response to a field in VASP, 4 runs (96 to 102 atoms): 950 to 1,262 s each on 16 vCPUs (AMD EPYC, Intel Xeon).", "r²SCAN+rVV10 force constants in VASP, 4 runs (96 to 102 atoms): 527 to 805 s each on 16 vCPUs (AMD EPYC, Intel Xeon).", "r²SCAN+rVV10 elastic constants in VASP, 6 runs (96 to 102 atoms): 937 to 3,769 s each on 16 vCPUs (AMD EPYC, Intel Xeon).", "HSE06 levels in VASP, 4 runs (96 to 102 atoms): 276 to 357 s each on 16 vCPUs (AMD EPYC).", "r²SCAN optical spectrum in VASP, 4 runs (96 to 102 atoms): 806 to 1,593 s each on 16 vCPUs (AMD EPYC)."]}